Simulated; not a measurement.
{"formula": "HgIn2Te4", "space_group": "I-42m", "property": "the elastic constants, and the bulk, shear and Young's moduli", "method": {"name": "small strains, starting from the crystal as relaxed in BLYP", "program": "our DFT code", "run_in": "BLYP", "as_run": ["Our DFT code strained the relaxed crystal, in BLYP."], "in_general": "The cell is strained slightly along each independent direction, its atoms are relaxed, and the elastic constants are read from the stresses, in the ground state's own method and magnetic order. The moduli are Hill's means for a dense polycrystal at 0 K. They say how a perfect crystal gives at first, and nothing of when it yields or breaks. Our DFT code, VASP or ABINIT gives the forces and stresses, and our own scripts fit the constants to them. Outside our DFT code they also relax the atoms, and they correct VASP's stress for its cutoff.", "caveats": ["Two orderings of Hg and In have been reported. This is the one in I-42m, and the one in I-4 is calculated apart."]}, "notes": ["Our DFT code strained the relaxed crystal, in BLYP."], "structure": {"cell": {"a": 6.505, "c": 13.463}, "sites": [["Hg", "2a", 0, 0, 0], ["In", "4d", 0, 0.5, 0.25], ["Te", "8i", 0.2725, 0.2725, 0.1185]], "relaxed_in": "BLYP", "starting_structure": "a guess, made by ordering Hg and In as in a defect stannite, in the cell of an entry of the Crystallography Open Database"}, "values": {"bulk_modulus_in_GPa": 17, "shear_modulus_in_GPa": 10, "Young's_modulus_in_GPa": 26}, "notes_on_the_results": {"notes": ["Elastic constants in GPa (atoms relaxed under strains of about 1%, x along a and y in the plane of a and b): C₁₁ = 27.3, C₁₂ = 15.7, C₁₃ = 11.1, C₃₃ = 24.8, C₄₄ = 12.1, C₆₆ = 18.0.", "A polycrystal, by Hill's mean: bulk modulus 17.1 GPa, shear modulus 10.4 GPa, Young's modulus 26.0 GPa, Poisson's ratio 0.25."]}, "run_times": {"this_calculation": ["Our DFT code, BLYP relaxation in a fixed cell for the elastic constants, 4 runs (7 atoms, 11×11×11 k-mesh, 5 steps): 64 s to 1.8 min each on 16 vCPUs (AMD EPYC), summing to 5.4 min."]}}